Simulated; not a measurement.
{"formula": "NbO(PO4)", "space_group": "P2_1/c", "property": "effective masses", "method": {"name": "r²SCAN without spin–orbit coupling or phonons, as the bare bands' conductivity masses, averaged over each edge's carriers at 300 K", "program": "The DFT code and BoltzTraP2 26.3.1", "known_error": "We have no test on bands as narrow as its holes', whose masses depend strongly on the functional, and whose real carriers often hop as small polarons, while in our tests the electrons' masses of 12 semiconductors were 8% off HSE06's."}, "notes": ["A carrier's mass is the harmonic mean over directions.", "The distance to the next band is the least at one k-point, among the states within 0.1 eV of the edge.", "Values are capped at 50 mₑ. A heavier mass is only rough, and the interpolation's noise can make it far too light.", "The remaining notes are on the crystal's structure and ground state.", "In a wide-gap oxide of Ti, V, Nb, Ta, Mo or W, the gap in r²SCAN is typically 0 to 15% below the measured edge of absorption, by our tests."], "values": {"electron_mass_mₑ": 1.2, "electron_masses_by_direction_mₑ": {"along b": 0.4, "at 10° from the normal to the ab plane": "over 50", "at 10° from a": "over 50"}, "electron_density_of_states_mass_mₑ": 4.6, "effective_density_of_conduction_states_at_300_K_per_cm3": 2.5e+20, "conduction_bottom_at": "Γ", "distance_to_the_next_conduction_band_eV": 0.0, "hole_mass_mₑ": 4.7, "hole_masses_by_direction_mₑ": {"along b": 2.6, "at 11° from the normal to the ab plane": 4.6, "at 11° from a": 30}, "hole_density_of_states_mass_mₑ": 5.2, "effective_density_of_valence_states_at_300_K_per_cm3": 3e+20, "valence_top_at": "Γ", "distance_to_the_next_valence_band_eV": 0.0}, "structure": {"cell": {"a": 13.106, "b": 5.309, "c": 13.293, "beta": 120.21}, "sites": [["Nb", "4e", 0.0625, 0.2437, 0.1979], ["Nb", "4e", 0.4376, 0.7456, 0.1353], ["P", "4e", 0.1539, 0.7349, 0.091], ["P", "4e", 0.3461, 0.2381, 0.9378], ["O", "4e", 0.0085, 0.5367, 0.2394], ["O", "4e", 0.0819, 0.7363, 0.4583], ["O", "4e", 0.1193, 0.5594, 0.6482], ["O", "4e", 0.1354, 0.0261, 0.6263], ["O", "4e", 0.2148, 0.2484, 0.3442], ["O", "4e", 0.2848, 0.7311, 0.6291], ["O", "4e", 0.3722, 0.5224, 0.493], ["O", "4e", 0.3723, 0.0562, 0.5275], ["O", "4e", 0.4187, 0.2162, 0.378], ["O", "4e", 0.4975, 0.0329, 0.2328]], "relaxed_in": "r²SCAN", "starting_structure": "a measured one from the Crystallography Open Database"}, "ground_state": {"method": "r²SCAN", "program": "dft", "energy_above_hull_meV_per_atom": 0, "magnetic_order": "none"}, "notes_on_the_results": {"notes": ["Electrons, whose edge lies at Γ: 0.40 mₑ along b, 110 at 10° from the normal to the ab plane and 230 at 10° from a, with a harmonic mean of 1.18. Their density-of-states mass, with all bands and valleys, is 4.64 mₑ. At the edge's own wavevector, the next band lies 0.02 eV higher. Among the states within 0.1 eV of the edge, that vertical distance falls to zero."]}, "run_times": {"this_property": ["r²SCAN single point with band energies, 5 runs (56 atoms, 15 k-points): from 17 s (bands at 25 k-points) to 1.9 min (bands at 320 k-points) on 16 vCPUs (AMD EPYC), summing to 5.3 min.", "BoltzTraP2, band interpolation and Boltzmann transport (56 atoms, 24 bands, 352 irreducible k-points): 5 s on 4 vCPUs (AMD EPYC).", "Together these used 85 vCPU-minutes."]}}